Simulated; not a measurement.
{"formula": "LuHg", "space_group": "Pm-3m", "property": "electron–phonon coupling and superconductivity", "method": {"name": "Harmonic phonons and their coupling to the electrons by linear response in r²SCAN, without spin–orbit coupling, and then the isotropic Eliashberg equations, with an assumed μ* of 0.13, the conventional value (arXiv:cond-mat/9604124), which we take at the phonons' root mean square energy", "program": "dft", "known_error": "In our tests on 39 superconductors it gave 0.3 to 5.5 times the measured transition temperature, and typically 1.3 times, on 20 its λ was typically 1.5 times the value inferred from experiment, and a few metals that hardly superconduct, or don't, got transitions of up to 12 K."}, "notes": ["The mesh of phonons stands for a supercell 13 Å wide. The electrons' smearing of 0.4 eV, with which the phonons were calculated, can hide a weak charge-density wave. For the sums over the Fermi surface, the phonons and their coupling were interpolated onto a much denser mesh.", "Spin–orbit coupling is left out, which may matter with Hg.", "A transition temperature of zero means that none was found down to 0.1 K.", "Our own script gets the gap at 0 K, which is Δ and not 2Δ, from the isotropic transition by Mitrović's fit, the coherence length from that gap, and the penetration depth from λ and the plasma energy, as means over directions for a crystal without defects."], "caution": "Some of these results are doubtful; see the notes after them.", "values": {"electron_phonon_coupling_lambda": 0.43, "lambda_by_the_element_that_moves": {"Lu": 0.18, "Hg": 0.24}, "three_lowest_branches_share_of_lambda_percent": 65, "most_strongly_coupled_share_of_the_zone_that_gives_half_of_lambda_percent": 36, "superconducting_temperature_K": 0.22, "superconducting_temperature_at_other_mu_star_K": {"0.10": 0.46, "0.16": 0}, "superconducting_temperature_anisotropic_K": 0.23, "superconducting_temperature_by_mcmillans_formula_K": 0.25, "superconducting_temperature_by_allen_and_dynes_formula_K": 0.25, "superconducting_gap_meV": 0.033, "london_penetration_depth_nm": 43, "coherence_length_nm": 3200, "sommerfeld_coefficient_with_phonon_enhancement_mJ_per_K2_per_mol_of_formula_units": 3.5, "states_of_both_spins_at_fermi_level_per_eV_per_atom": 0.52, "plasma_energy_eV": 5.5, "root_mean_square_fermi_speed_1e6_m_per_s": 0.73, "coupling_weighted_logarithmic_mean_phonon_energy_meV": 7.5, "coupling_weighted_root_mean_square_phonon_energy_meV": 8.8, "lambda_times_mean_square_phonon_energy_meV2": 33, "phonon_energy_below_which_half_of_lambda_lies_meV": 6.9, "highest_phonon_energy_meV": 15}, "structure": {"cell": {"a": 3.618}, "sites": [["Lu", "1a", 0, 0, 0], ["Hg", "1b", 0.5, 0.5, 0.5]], "relaxed_in": "r²SCAN", "starting_structure": "a measured one from the Crystallography Open Database"}, "ground_state": {"method": "r²SCAN", "program": "dft", "energy_above_hull_meV_per_atom": 0, "magnetic_order": "none"}, "notes_on_the_results": {"notes": ["The anisotropic transition temperature is from equations that let the gap vary over the Fermi surface, and follow the density of states away from the Fermi level. At a quarter of that temperature, the middle 90% of the states at the Fermi level have gaps of 0.031 to 0.038 meV, a spread of 23% of their mean. With a transition under 1 K, that spread is unsure, and isn't among the values.", "With an eighth of the points on the mesh for the Fermi surface, λ comes out within 1%, and the transition within 0.1 K. The full mesh's density of states is within 3% of the converged one. The phonons' own mesh wasn't refined."]}, "run_times": {"this_property": ["r²SCAN single point (2 atoms, 256 k-points): 5 s on 4 vCPUs (Intel Xeon).", "r²SCAN relaxation, 2 runs (2 atoms): 8 s (2,048 k-points, 3 steps) and 10 s (4,394 k-points, 2 steps) on 4 vCPUs (Intel Xeon).", "r²SCAN DFPT electron–phonon coupling with its ground state, Boltzmann resistivity and Eliashberg equations (2 atoms, 864 k-points, 32-point q-mesh, 16,384-point fine k- and q-mesh): 6.5 min on 16 vCPUs (Intel Xeon).", "Together these used 1.8 vCPU-hours."]}}